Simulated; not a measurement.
{"material": "amorphous Ti₃₉Ga₃₁Nb₂₀Al₁₀ oxide", "family": "optical oxide films and glasses", "design": {"base": "Ti", "second": "Al", "second_percent": 10, "third": "Nb", "third_percent": 20, "fourth": "Ga", "fourth_percent": 31}, "nominal_atomic_percent": {"Al": 3.45, "Ga": 10.71, "Nb": 6.91, "O": 65.46, "Ti": 13.47}, "method": "One cell of this glass, which learned potentials quenched from the melt and DFT then relaxed. One cell's values scatter about the glass's. Springs kept the hot anions from pairing. So fast a quench leaves more disorder than a real glass has, and the composition may really crystallise or unmix. VASP then calculated the cells in r²SCAN+rVV10 at one k-point, without spin. A cell counts as relaxed if no force is over 0.15 eV/Å. A learned potential proposes how the ions follow a strain or a field, and directions in which it slides are pinned. That can leave one cell's modulus a fifth too high. The moduli are Voigt's averages, an upper bound. Neighbours are counted within 1.32 times the cation's usual distance to its three nearest anions, and their means are over the cations. The mean bond length averages each kind of bond's median. The formation energy is from the elements' crystals and molecules, whose runs had their own cutoff and k-meshes, with no correction. The electrons' responses are plain r²SCAN's. The spectrum is of independent electrons on a finer mesh, with the empty bands raised by HSE06's shift. Tauc's line is fitted where α is 30,000 to 200,000 per cm, and no gap is given where it ends well below the cells' lowest transitions. The index is at 633 nm, from ε∞ in a finite field, with that spectrum's dispersion.", "check_against_measurements": {"summary": "Against measurements on dense films and bulk glasses of oxides and oxynitrides, this method's mean error, and its root-mean-square error in a change, were: density 1% low and 5% (45 cases); Young's modulus 18% low and 21% (29 cases); index 1% high and 3% (34 cases); dielectric constant κ 3% low and 37% (76 cases); Tauc gap 13% low and 23% (31 cases, and 1 with no value). Over amorphous materials of all sorts, they were 1% high and 2% for 50 bond lengths, and 1% high and 13% for 53 coordination numbers. No formation energy or thermal conductivity was compared.", "properties": {"density": {"bar": "met", "least_change_taken_as_resolved": "12%"}, "Young's modulus": {"bar": "missed, with an error in a change of 21% (23% among films), against a bar of 11% and 64% for predicting no change", "least_change_taken_as_resolved": "26%"}, "refractive index": {"bar": "missed, with an error in a change of 4.1% among films, against a bar of 3.5% and 19% for predicting no change", "least_change_taken_as_resolved": "7%"}, "dielectric constant κ": {"bar": "missed, with an error in a change of 37% (45% among films), against a bar of 15% and 90% for predicting no change", "least_change_taken_as_resolved": "57%"}, "Tauc gap": {"bar": "missed, with an error in a change of 23%, against a bar of 9% and 39% for predicting no change", "least_change_taken_as_resolved": "26%"}, "mean bond length": {"bar": "missed, with an error in a change of 2.7% among films, against a bar of 2% and 22% for predicting no change", "least_change_taken_as_resolved": "4%"}, "mean coordination number": {"bar": "missed, with an error in a change of 13% (15% among films), against a bar of 10% and 69% for predicting no change", "least_change_taken_as_resolved": "17%"}}}, "atoms_in_the_cell": {"Al": 3, "Ga": 10, "Nb": 7, "O": 63, "Ti": 13}, "density_g_per_cm3": 4.36, "youngs_modulus_gpa": 115.582, "mean_coordination": 5.364, "mean_bond_length_angstrom": 1.932, "formation_energy_ev_per_atom": -2.809, "static_dielectric_constant": 19.89, "refractive_index": 2.165, "tauc_gap_ev": 4.076, "bulk_modulus_gpa": 103.903, "shear_modulus_gpa": 43.961, "electronic_dielectric_constant": 4.464, "hse06_gap_between_levels_at_gamma_ev": 3.887, "failures": [], "structure_from_the_learned_potential": {"cubic_cell_side_angstrom": 10.556, "positions_angstrom": {"Al": [[7.981, 3.501, 8.609], [6.037, 5.653, 10.175], [4.602, 8.253, 4.874]], "Ga": [[7.729, 4.641, 3.298], [4.863, 3.452, 2.52], [8.818, 1.676, 3.034], [7.06, 2.688, 0.653], [2.497, 7.301, 3.029], [8.618, 6.754, 8.845], [0.557, 9.916, 2.744], [3.36, 6.728, 10.494], [9.019, 1.227, 6.251], [7.447, 0.256, 8.905]], "Nb": [[6.397, 2.668, 5.709], [1.39, 3.353, 5.744], [1.647, 2.439, 1.952], [2.873, 0.013, 5.429], [7.201, 6.316, 6.154], [3.934, 9.679, 8.35], [9.396, 8.727, 6.609]], "O": [[9.707, 3.264, 8.949], [7.841, 2.55, 7.073], [9.559, 4.92, 3.924], [5.2, 1.313, 6.342], [2.408, 9.856, 9.627], [5.406, 2.404, 1.193], [10.54, 1.118, 2.55], [5.875, 5.046, 2.616], [0.553, 7.927, 6.426], [0.585, 4.055, 1.52], [2.489, 6.152, 1.582], [4.281, 8.076, 9.387], [7.065, 7.022, 9.785], [7.514, 1.912, 9.595], [5.411, 2.877, 4.177], [10.28, 6.385, 1.829], [1.743, 2.632, 7.906], [10.284, 9.464, 0.735], [7.717, 9.526, 10.218], [4.418, 5.384, 9.432], [7.745, 7.81, 7.308], [5.467, 6.365, 6.854], [9.478, 8.938, 2.986], [3.821, 1.208, 8.677], [3.025, 7.399, 4.876], [10.026, 5.753, 9.556], [8.417, 10.455, 7.445], [2.318, 10.397, 7.209], [6.894, 8.447, 1.713], [0.97, 3.065, 3.824], [2.833, 0.896, 2.401], [9.812, 8.273, 8.64], [4.261, 9.118, 6.5], [1.768, 4.723, 9.824], [7.169, 4.623, 5.147], [5.203, 6.787, 0.788], [2.845, 1.922, 5.557], [9.594, 10.101, 5.431], [1.596, 1.884, 0.145], [5.415, 3.604, 7.268], [0.218, 0.186, 8.9], [10.502, 2.263, 6.055], [1.447, 10.108, 4.472], [0.622, 4.912, 6.819], [7.859, 6.455, 2.823], [7.092, 4.274, 10.084], [3.175, 4.095, 6.671], [5.763, 9.959, 8.85], [3.078, 3.544, 2.279], [4.303, 9.976, 4.19], [7.9, 0.579, 1.862], [8.12, 3.199, 2.188], [4.812, 9.741, 0.874], [0.77, 6.925, 3.921], [2.089, 8.963, 2.209], [7.967, 5.268, 7.697], [4.387, 7.93, 2.915], [7.973, 1.74, 4.694], [2.779, 6.573, 7.378], [1.881, 5.019, 4.713], [1.574, 7.421, 10.134], [6.113, 7.343, 4.621], [8.808, 7.297, 5.238]], "Ti": [[0.611, 4.941, 3.216], [9.495, 7.158, 3.408], [1.734, 1.103, 9.055], [0.732, 5.848, 0.365], [0.561, 4.201, 8.577], [0.572, 9.076, 9.741], [3.752, 9.913, 2.31], [8.409, 9.539, 1.381], [5.968, 8.619, 10.47], [4.125, 5.396, 7.583], [3.939, 2.391, 7.249], [5.995, 6.967, 2.616], [1.646, 6.557, 5.935]]}}, "structure_relaxed_by_dft": {"cubic_cell_side_angstrom": 10.522, "positions_angstrom": {"Al": [[7.927, 3.464, 8.578], [6.004, 5.594, 10.183], [4.608, 8.219, 4.862]], "Ga": [[7.697, 4.599, 3.291], [4.837, 3.421, 2.49], [8.781, 1.638, 3.023], [7.067, 2.584, 0.67], [2.493, 7.291, 3.031], [8.568, 6.709, 8.799], [0.57, 9.89, 3.108], [3.354, 6.74, 10.461], [8.962, 1.215, 6.177], [7.468, 0.227, 8.849]], "Nb": [[6.299, 2.643, 5.705], [1.353, 3.369, 5.727], [1.646, 2.405, 1.956], [3.125, 0.151, 5.451], [7.172, 6.287, 6.114], [3.947, 9.706, 8.356], [9.364, 8.689, 6.534]], "O": [[9.659, 3.227, 8.89], [7.768, 2.502, 7.04], [9.534, 4.94, 3.928], [5.031, 1.273, 6.331], [2.399, 9.822, 9.59], [5.421, 2.277, 1.254], [10.521, 1.054, 2.615], [5.86, 5.014, 2.573], [0.578, 7.959, 6.359], [0.572, 4.053, 1.51], [2.458, 6.154, 1.566], [4.286, 8.059, 9.341], [7.016, 6.966, 9.752], [7.519, 1.873, 9.55], [5.301, 2.876, 4.191], [10.242, 6.377, 1.811], [1.709, 2.623, 7.862], [10.183, 9.34, 0.583], [7.697, 9.439, 10.149], [4.385, 5.359, 9.437], [7.688, 7.78, 7.26], [5.43, 6.32, 6.789], [9.471, 8.909, 2.961], [3.811, 1.298, 8.782], [3.057, 7.328, 4.879], [9.988, 5.716, 9.533], [8.356, 10.376, 7.336], [2.454, 0.012, 7.218], [6.901, 8.419, 1.701], [0.965, 3.061, 3.779], [2.864, 0.939, 2.478], [9.766, 8.194, 8.53], [4.28, 9.122, 6.472], [1.761, 4.667, 9.791], [7.13, 4.565, 5.132], [5.177, 6.783, 0.796], [2.828, 2.05, 5.537], [9.626, 10.082, 5.34], [1.492, 1.821, 0.162], [5.377, 3.562, 7.252], [0.218, 0.13, 8.744], [10.401, 2.324, 5.995], [1.637, 10.109, 4.628], [0.598, 4.958, 6.8], [7.835, 6.409, 2.787], [7.049, 4.211, 10.068], [3.108, 4.167, 6.753], [5.752, 9.969, 8.846], [3.062, 3.556, 2.173], [4.431, 9.949, 4.156], [7.922, 0.616, 1.733], [8.139, 3.184, 2.182], [4.772, 9.682, 0.872], [0.775, 6.917, 3.912], [2.042, 8.988, 2.3], [7.926, 5.225, 7.666], [4.368, 7.906, 2.911], [7.858, 1.685, 4.655], [2.739, 6.658, 7.405], [1.885, 4.999, 4.693], [1.576, 7.371, 10.058], [6.126, 7.323, 4.588], [8.791, 7.265, 5.202]], "Ti": [[0.615, 4.928, 3.193], [9.465, 7.11, 3.365], [1.693, 1.095, 9.021], [0.743, 5.786, 0.364], [0.521, 4.211, 8.542], [0.571, 8.991, 9.627], [3.749, 9.891, 2.318], [8.444, 9.502, 1.328], [5.962, 8.582, 10.432], [4.057, 5.463, 7.602], [3.849, 2.432, 7.329], [5.995, 6.955, 2.59], [1.643, 6.551, 5.92]]}}, "run_times": ["melt and quench on the learned potential PET-MAD-S 1.6 (with VASP's single points, to correct its pressure), 6 runs (96 to 104 atoms): 5,961 to 7,660 s each on 4 vCPUs (AMD EPYC).", "r²SCAN+rVV10 relaxation in VASP, 6 runs (96 to 104 atoms): 1,222 to 16,218 s each on 16 vCPUs (AMD EPYC).", "r²SCAN response to a field in VASP, 4 runs (96 to 104 atoms): 1,176 to 3,071 s each on 16 vCPUs (AMD EPYC).", "r²SCAN+rVV10 force constants in VASP, 4 runs (96 to 104 atoms): 815 to 3,652 s each on 16 vCPUs (AMD EPYC).", "r²SCAN+rVV10 elastic constants in VASP, with no result: 7,175 s on 16 vCPUs (AMD EPYC).", "HSE06 levels in VASP, 4 runs (96 to 104 atoms): 238 to 399 s each on 16 vCPUs (AMD EPYC).", "r²SCAN optical spectrum in VASP, 4 runs (96 to 104 atoms): 544 to 1,121 s each on 16 vCPUs (AMD EPYC, Intel Xeon).", "r²SCAN+rVV10 elastic constants in VASP, 5 runs (96 to 104 atoms): 1,735 to 3,147 s each on 16 vCPUs (AMD EPYC)."]}